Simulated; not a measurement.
{"formula": "Sr2RuIrO6", "space_group": "R-3", "property": "a calculation that gave no result", "of": {"calculation": "a fit to the energies of spin orders", "settings": {"transition": "Curie"}}, "method": {"name": "a fit to the energies of spin orders, for the crystal as relaxed in r²SCAN", "program": "The DFT code for the ground state"}, "notes": ["The remaining notes are on the crystal's structure and ground state.", "The magnetic orders were compared without spin–orbit coupling, which is strong on Ru and Ir, and can change which is lowest.", "r²SCAN can choose the wrong magnetic order, or give one to a crystal that really has none."], "caution": "The crystal's structure or ground state is in some doubt; see the notes after the results.", "structure": {"cell": {"a": 5.638, "c": 13.304}, "sites": [["Sr", "6c", 0, 0, 0.2506], ["Ru", "3a", 0, 0, 0], ["Ir", "3b", 0, 0, 0.5], ["O", "18f", 0.0054, 0.4385, 0.7496]], "relaxed_in": "r²SCAN", "starting_structure": "a calculated one from the Alexandria database"}, "ground_state": {"method": "r²SCAN", "program": "dft", "energy_above_hull_meV_per_atom": 26, "magnetic_order": "ferromagnetic"}, "notes_on_the_results": {"notes": ["The calculation in r²SCAN gave no ordering temperature. The couplings were to be fitted to the energies of collinear orders. 14 runs were made, in cells of up to 20 atoms, of which 10 are left out, for moments that changed their sizes or directions. The k-meshes have 72 to 162 points. That leaves too few to fix the couplings, so there are no values. Spins that turn over or change size with their order don't follow a Heisenberg model.", "The remaining notes are on the crystal's structure and ground state.", "Without a U, the gap in r²SCAN of a compound with moments on an open d shell can be several times too narrow."]}, "run_times": {"this_calculation": ["r²SCAN single point, 12 runs (20 atoms, spin-polarised): from 9 s (81 k-points) to 26 s (90 k-points) on 16 vCPUs (AMD EPYC), summing to 2.9 min.", "r²SCAN single point, 2 runs (10 atoms, 162 k-points, spin-polarised): 9 to 10 s each on 4 vCPUs (AMD EPYC).", "Together these used 48 vCPU-minutes."]}}